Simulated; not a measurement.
{"formula": "CaNiIr2Ga4", "space_group": "R-3m", "property": "optical response and colour of a metal", "method": {"name": "r²SCAN", "program": "dft", "known_error": "In our tests on 21 metals, its reflectance near 633 nm missed the measured one by 4 percentage points in the median, but by 19 to 28 in copper, TiN and AuAl₂, and in an earlier test by 38 in VN."}, "notes": ["The spectrum is that of independent particles, without local fields or spin–orbit coupling. The free electrons' damping isn't calculated, but taken as 0.1 eV. The transitions between bands are smeared by 0.1 eV, and their lifetimes, which would smooth peaks and dips, are left out.", "A reflectance is a flat surface's at normal incidence, and the colour is that of its mirror reflection in daylight. They and ε are means over polarisations. The film is free-standing and has that mean ε, and the sunlight is AM1.5G. The sphere is far smaller than the wavelength, and a value for a range is a mean over photon energy. The dip is the lowest clear local minimum from 390 to 750 nm, and its place is only rough.", "The lowest plasmon is taken as the first energy at which ε₁ rises through zero with an ε₂ under 2, or under 5 if that zero is sharp. The strongest peak of energy loss can lie far higher. Over 8 eV ε₁ often grazes zero, so the plasmon can be many eV wide, and another zero could have counted. Its energy hasn't been tested against measurement."], "structure": {"cell": {"a": 4.176, "c": 26.357}, "sites": [["Ca", "3a", 0, 0, 0], ["Ni", "3b", 0, 0, 0.5], ["Ir", "6c", 0, 0, 0.2314], ["Ga", "6c", 0, 0, 0.1341], ["Ga", "6c", 0, 0, 0.4046]], "relaxed_in": "r²SCAN", "starting_structure": "a calculated one from the Alexandria database"}, "values": {"unscreened_plasma_energy_of_free_electrons_eV": 4.64, "least_unscreened_plasma_energy_over_polarisations_eV": 2.15, "polarisation_of_plasmon_and_onset": "across c", "lowest_plasmon_eV": 16.96, "interband_onset_eV": null, "reflectance_percent": {"450 nm": 47, "550 nm": 56, "633 nm": 60, "650 nm": 59}, "permittivity_at_633_nm": {"ε1": -5.2, "ε2": 20}, "dip_in_reflectance": {"wavelength_nm": 740, "reflectance_percent": 56}, "interband_ε2": {"0.5 eV": 51, "0.75 eV": 33, "1 eV": 23, "1.25 eV": 24, "1.5 eV": 19, "2 eV": 18, "3 eV": 9.9, "5 eV": 5.9}, "plasmonic_quality_−ε1/ε2_at_633_nm": 0.27, "colour_CIELAB": {"L*": 79, "a*": 2, "b*": 9, "C*": 9}, "sunlight_absorbed_by_an_opaque_piece_percent": 41, "daylight_through_a_10_nm_film_percent": 30, "width_of_hyperbolic_range_eV": 0.0, "absorption_of_a_small_sphere_in_water_um2_per_um3": {"400 to 700 nm": 20, "700 to 1350 nm": 5.5}, "mean_interband_ε2_from_800_to_2500_nm": 28}, "ground_state": {"method": "r²SCAN", "program": "dft", "energy_above_hull_meV_per_atom": 73, "magnetic_order": "none"}, "notes_on_the_results": {"notes": ["The free electrons' plasma energy is 4.64 eV (5.5 across c and 2.1 along c). The plasmon is given for light polarised across c, where the crystal conducts best. That polarisation's ε₁ first rises through zero at 4.37 eV, but with an ε₂ of 6.2 that is too damped to count as a plasmon. The lowest zero that is sharp, or has little loss, is the plasmon at 16.96 eV.", "Up to 8 eV, the mean ε₂ of the transitions between bands has a local peak of 11 at 7.5 eV. For light polarised across c, the ε₂ of the transitions between bands is already over 1 at 0.3 eV, the lowest energy that is looked at, so no onset is given. A clear window, in which it stays under 1 just above the plasmon, is looked for only where the plasmon lies under 5 eV.", "At 633 nm, by axis, ε is −9.8 + 19i across c and 3.9 + 21i along c. Depending on the polarisation, it reflects 65% across c and 52% along c, a contrast of 13 points.", "The absorption of a small sphere of it in water has no strong, clear peak between 0.5 and 5 eV, but rises to 55 μm² per μm³ by 5 eV. The sphere's plasmon needs ε₁ near −3.5 and a small ε₂.", "From 2.56 eV to 4.37 eV, ε₁ is negative for one polarisation and positive for another, and that is the widest of several such stretches. But to count as hyperbolic it has to be larger in size than ε₂ in both, and no such range is 0.05 eV wide. Within that stretch it comes nearest at 3.83 eV, where ε is −2.0 + 6.4i across c and 2.0 + 6.7i along c."]}, "run_times": {"this_property": ["r²SCAN single point with independent-particle optics (8 atoms, 512 k-points, 118 bands, k·p interpolation between the k-points): 83 s on 4 vCPUs (Intel Xeon)."]}}